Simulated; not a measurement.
{"formula": "BaAu3P", "space_group": "Cmcm", "property": "relaxed structure and formation energy", "method": {"name": "r²SCAN", "program": "dft", "known_error": "On compounds other than oxides and halides in our tests, it missed measured formation enthalpies by 0.06 eV per atom and volumes by 1.6% on average. Its competing phases and elements may have used any of our builds. Put on one zero, their energies agreed within 0.13 meV per atom in nine of ten, but about one magnetic run in fifty ended in another state."}, "notes": ["The values with spin–orbit coupling rest on a further run, with no atom moved. All the others leave it out.", "The hull is built from a list of measured and predicted phases of these elements, in the same method. Most of those were relaxed by a learned potential and then loosely by DFT, which in a few left the potential's cell as it was.", "In our tests the cohesive energies of 22 transition metals missed by 0.4 eV per atom on average, and a compound carries its elements' errors in proportion.", "The states at the Fermi level are averaged over about 0.1 eV.", "A label such as Au1 counts that element's sites, in the structure's order.", "The formation energy is relative to bcc Ba, fcc Au and black P (measured enthalpies usually start from red P or else from white P, which lies higher).", "Our list of phases has no other structure of this formula, so none was compared."], "values": {"formation_energy_eV_per_atom": -0.55, "energy_above_hull_meV_per_atom": 85, "cohesive_energy_eV_per_atom": 3.69, "band_gap_eV": 0.0, "states_at_fermi_level_per_eV_per_atom": 0.41, "unenhanced_sommerfeld_coefficient_mJ_per_K2_per_mol_of_atoms": 0.97, "density_g_per_cm3": 11.19, "volume_Å3_per_atom": 22.53, "magnetic_order": "none", "formation_energy_with_spin_orbit_eV_per_atom": -0.554, "band_gap_with_spin_orbit_eV": 0.0, "states_at_fermi_level_with_spin_orbit_per_eV_per_atom": 0.4, "dimensions_of_bonding": 3, "is_polar": false, "nearest_neighbours_Å": {"Au–P": 2.42, "Ba–P": 3.47}, "neighbours": {"Ba": "4 P (2 at 3.47 and 2 at 3.61 Å) and 12 Au at 3.47 to 3.58 Å [1 more P at 4.04 Å]", "Au1": "1 P at 2.42 Å and 4 Au at 2.83 Å", "Au2": "2 P at 2.59 Å and 3 Au (2 at 2.83 and 1 at 2.88 Å)", "P": "5 Au (1 at 2.42 and 4 at 2.59 Å) and 4 Ba (2 at 3.47 and 2 at 3.61 Å)"}, "lowest_mixture_of_other_formulas": [{"formula": "BaAu5", "space_group": "P6/mmm", "share_of_atoms": 0.554, "formation_energy_eV_per_atom": -0.486, "structure_is_from": "the Materials Project"}, {"formula": "BaAuP", "space_group": "P6_3/mmc", "share_of_atoms": 0.231, "formation_energy_eV_per_atom": -1.042, "structure_is_from": "the Materials Project"}, {"formula": "BaAu2P4", "space_group": "Fddd", "share_of_atoms": 0.215, "formation_energy_eV_per_atom": -0.585, "structure_is_from": "the Materials Project"}], "energy_above_that_mixture_meV_per_atom": 85}, "structure": {"cell": {"a": 6.605, "b": 10.169, "c": 6.708}, "sites": [["Ba", "4c", 0, 0.236, 0.25], ["Au", "4c", 0, 0.8712, 0.25], ["Au", "8e", 0.2819, 0, 0], ["P", "4c", 0, 0.6329, 0.25]], "relaxed_in": "r²SCAN", "before_relaxation": {"source": "a calculated one from the Alexandria database", "space_group": "Cmcm", "cell": {"a": 6.512, "b": 10.282, "c": 6.929}, "sites": [["Ba", "4c", 0, 0.2378, 0.25], ["Au", "4c", 0, 0.8604, 0.25], ["Au", "8e", 0.2713, 0, 0], ["P", "4c", 0, 0.6231, 0.25]]}}, "notes_on_the_results": {"notes": ["DFT reaches this structure both by itself and after a learned potential has taken the relaxation's first steps. No distortion of lower symmetry was looked for, except any that an order of spins or orbitals brings, so the crystal may be unstable against one.", "Through its 4 P, Ba shares edges with 4 Ba, and corners with 4 Ba (Ba–P–Ba 137 to 145°). That count leaves out Au.", "No lower state came from starting with parallel or opposed spins."]}, "run_times": {"relaxation_and_ground_state": ["The learned potential PET-MAD, first guess at the structure, which DFT may not use (10 atoms): 14 s on 4 vCPUs (AMD EPYC).", "r²SCAN single point, 10 runs (10 atoms): from 13 s (144 k-points, light settings) to 39 s (144 k-points, spin-polarised, light settings) on 4 vCPUs, summing to 3.8 min.", "r²SCAN single point, 4 runs (20 atoms, spin-polarised, light settings): from 16 s (72 k-points) to 33 s (108 k-points) on 16 vCPUs, summing to 90 s.", "r²SCAN relaxation (10 atoms, 180 k-points, 7 steps): 14 s on 16 vCPUs (AMD EPYC).", "r²SCAN relaxation (10 atoms, 60 k-points, 5 steps): 20 s on 4 vCPUs (AMD EPYC).", "r²SCAN single point with band energies (10 atoms, 192 k-points, bands at 179 k-points): 12 s on 16 vCPUs (AMD EPYC).", "r²SCAN single point with density of states (10 atoms, 90 k-points, 720-point k-mesh for the density of states): 15 s on 16 vCPUs (Intel Xeon).", "r²SCAN+SOC single point with density of states (10 atoms, 90 k-points, 720-point k-mesh for the density of states): 28 s on 16 vCPUs (AMD EPYC).", "Together these used 60 vCPU-minutes."]}}